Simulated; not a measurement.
{"formula": "CuGa12Al6", "space_group": "R-3", "property": "relaxed structure and formation energy", "method": {"name": "r²SCAN", "program": "dft", "known_error": "On alloys and other crystals with few anions or none in our tests, it missed measured formation enthalpies by 0.05 eV per atom and volumes by 1.5% on average. Its competing phases and elements may have used any of our builds. Put on one zero, their energies agreed within 0.13 meV per atom in nine of ten, but about one magnetic run in fifty ended in another state."}, "notes": ["The hull is built from a list of measured and predicted phases of these elements, in the same method. Most of those were relaxed by a learned potential and then loosely by DFT, which in a few left the potential's cell as it was.", "In our tests the cohesive energies of 22 transition metals missed by 0.4 eV per atom on average, and a compound carries its elements' errors in proportion.", "The states at the Fermi level are averaged over about 0.1 eV.", "A label such as Ga1 counts that element's sites, in the structure's order.", "The formation energy is relative to fcc Cu, α-Ga and fcc Al.", "Our list of phases has no other structure of this formula, so none was compared."], "caution": "Some of these results are doubtful; see the notes after them.", "values": {"formation_energy_eV_per_atom": 0.112, "energy_above_hull_meV_per_atom": 145, "cohesive_energy_eV_per_atom": 3.02, "band_gap_eV": 0.0, "states_at_fermi_level_per_eV_per_atom": 0.39, "unenhanced_sommerfeld_coefficient_mJ_per_K2_per_mol_of_atoms": 0.91, "density_g_per_cm3": 5.13, "volume_Å3_per_atom": 18.09, "magnetic_order": "none", "dimensions_of_bonding": 3, "is_polar": false, "nearest_neighbours_Å": {"Cu–Ga": 2.58, "Ga–Al": 2.61, "Ga–Ga": 2.65}, "neighbours": {"Cu": "6 Ga at 2.58 Å and 6 Al at 2.94 Å [cuboctahedron]", "Ga1": "1 Cu at 2.58 Å, 3 Al (1 at 2.61, 1 at 2.64 and 1 at 2.81 Å) and 4 Ga (1 at 2.65, 2 at 2.69 and 1 at 2.83 Å)", "Ga2": "4 Ga (1 at 2.65, 2 at 2.78 and 1 at 2.86 Å) and 4 Al at 2.68 to 2.91 Å", "Al": "7 Ga at 2.61 to 2.91 Å, 1 Cu at 2.94 Å and 2 Al at 2.96 Å"}, "lowest_mixture_of_other_formulas": [{"formula": "Ga", "share_of_atoms": 0.632}, {"formula": "Al", "share_of_atoms": 0.21}, {"formula": "CuAl2", "space_group": "Fm-3m", "share_of_atoms": 0.158, "formation_energy_eV_per_atom": -0.211, "structure_is_from": "the Materials Project"}], "energy_above_that_mixture_meV_per_atom": 145}, "structure": {"cell": {"a": 9.828, "c": 12.327}, "sites": [["Cu", "3a", 0, 0, 0], ["Ga", "18f", 0.1319, 0.1751, 0.833], ["Ga", "18f", 0.0874, 0.836, 0.4298], ["Al", "18f", -0.0074, 0.4541, 0.6846]], "relaxed_in": "r²SCAN", "before_relaxation": {"source": "a calculated one from the Alexandria database", "space_group": "R-3", "cell": {"a": 9.85, "c": 12.197}, "sites": [["Cu", "3a", 0, 0, 0], ["Ga", "18f", 0.0421, 0.184, 0.8127], ["Ga", "18f", 0.0665, 0.8507, 0.4107], ["Al", "18f", 0.0325, 0.4472, 0.7067]]}}, "notes_on_the_results": {"notes": ["DFT reaches this structure both by itself and after a learned potential has taken the relaxation's first steps. No distortion of lower symmetry was looked for, except any that an order of spins or orbitals brings, so the crystal may be unstable against one.", "The crystal's relaxation moved far from the starting structure.", "No moments survive from a start with parallel spins."]}, "run_times": {"relaxation_and_ground_state": ["The learned potential PET-MAD, first guess at the structure, which DFT may not use (19 atoms): 20 s on 4 vCPUs (AMD EPYC).", "r²SCAN single point, 3 runs (19 atoms): from 16 s (108 k-points, light settings) to 19 s (32 k-points, spin-polarised) on 4 vCPUs (Intel Xeon), summing to 52 s.", "r²SCAN single point, 2 runs (19 atoms): 10 s (250 k-points) and 13 s (108 k-points, spin-polarised, light settings) on 16 vCPUs (Intel Xeon).", "r²SCAN relaxation, 3 runs (19 atoms): from 14 s (54 k-points, 7 steps) to 85 s (250 k-points, 14 steps) on 16 vCPUs (Intel Xeon), summing to 2.2 min.", "r²SCAN single point with band energies (19 atoms, 128 k-points, bands at 136 k-points): 29 s on 16 vCPUs (Intel Xeon).", "Together these used 53 vCPU-minutes."]}}